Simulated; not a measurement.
{"formula": "Sr3Ni6Sb4As2", "space_group": "Immm", "property": "plasma frequency and Fermi velocity", "method": {"name": "r²SCAN", "program": "The DFT code and BoltzTraP2 26.3.1", "known_error": "In our tests on 28 metals, its plasma frequencies missed the measured ones by 13% in the median and were mostly too high, most of all in the magnets Fe and FeSn, at 1.7 and 2.6 times the measured."}, "notes": ["BoltzTraP2 interpolated the bands from 2106 irreducible k-points. The sums over the Fermi surface are at 300 K, without spin–orbit coupling. The plasma frequency is Drude's, unscreened. All electrons are taken to have one mean free path λ, which isn't calculated. Correlations that make electrons heavier are left out."], "structure": {"cell": {"a": 4.302, "b": 10.693, "c": 13.044}, "sites": [["Sr", "2a", 0, 0, 0], ["Sr", "4i", 0, 0, 0.3388], ["Ni", "4h", 0, 0.2336, 0.5], ["Ni", "8l", 0, 0.2592, 0.1488], ["Sb", "8l", 0, 0.3555, 0.3292], ["As", "4g", 0, 0.3692, 0]], "relaxed_in": "r²SCAN", "starting_structure": "a calculated one, made by putting other elements into a structure from the Materials Project or the Crystallography Open Database and relaxing it with the learned potential PET-OMat"}, "values": {"plasma_frequency_eV": 3.77, "rms_fermi_velocity_1e5_m_per_s": 4.71, "resistivity_times_mean_free_path_1e-16_ohm_m2": 17.3, "lowest_plasma_frequency_eV": 2.6, "highest_plasma_frequency_eV": 4.51, "resistivity_times_mean_free_path_along_best_axis_1e-16_ohm_m2": 13.0, "resistivity_times_mean_free_path_along_worst_axis_1e-16_ohm_m2": 32.5}, "ground_state": {"method": "r²SCAN", "program": "dft", "energy_above_hull_meV_per_atom": 25, "magnetic_order": "none"}, "notes_on_the_results": {"notes": ["The plasma frequency is 4.51 eV along b, 3.93 along a and 2.60 along c, with a root mean square of 3.77. On their own k-mesh, these sums have 0.49 states per eV and atom at the Fermi level.", "The resistivity times λ is 13.0 × 10⁻¹⁶ Ω m² along b, 15.3 along a and 32.5 along c, with a harmonic mean of 17.3."]}, "run_times": {"this_property": ["r²SCAN single point with band energies, 11 runs (15 atoms, 135 k-points): from 13 s (bands at 54 k-points) to 58 s (bands at 818 k-points) on 16 vCPUs (AMD EPYC), summing to 7.9 min.", "BoltzTraP2, band interpolation and Boltzmann transport, 5 runs (15 atoms, 10 bands): from 3 s (54 irreducible k-points) to 23 s (2,106 irreducible k-points) on 4 vCPUs (AMD EPYC), summing to 38 s.", "Together these used 2.2 vCPU-hours."]}}